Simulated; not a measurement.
{"formula": "RbKWS4", "space_group": "P2_1/m", "property": "Bader charges", "method": {"name": "r²SCAN+rVV10, with Bader's analysis of the density", "program": "our DFT code", "known_error": "In our tests on over 100 crystals, our DFT code's and VASP's mean charges of an element differed by 0.01 e in the median, and by about 0.3 e at most, in perchlorates, where our DFT code's match a calculation with all the electrons."}, "notes": ["Sites are numbered by element in the order of the structure's list, and are given only where an element's atoms differ by 0.05 e or more.", "A Bader charge is not an oxidation state: in a salt it's usually smaller, and in an alloy it also counts how the atoms share the space.", "Our own script averages the atoms' charges, and gives any maximum of the density on a bond between two like atoms of a non-metal or metalloid to those atoms.", "The values leave out spin–orbit coupling.", "The remaining notes are on the crystal's structure and ground state.", "The gap in r²SCAN+rVV10 is typically 20 to 30% too narrow, by our tests."], "values": {"mean_charges_e": {"Rb": 0.85, "K": 0.83, "W": 1.81, "S": -0.87}, "charges_of_unlike_sites_e": {"S1": -0.94, "S2": -0.88, "S3": -0.84}, "mean_basin_volumes_Å3": {"Rb": 28.0, "K": 20.8, "W": 15.1, "S": 34.3}}, "structure": {"cell": {"a": 6.486, "b": 6.897, "c": 9.627, "beta": 111.09}, "sites": [["Rb", "2e", 0.1298, 0.25, 0.392], ["K", "2e", 0.3007, 0.25, 0.9882], ["W", "2e", 0.6687, 0.25, 0.7758], ["S", "2e", 0.8266, 0.25, 0.0211], ["S", "2e", 0.9178, 0.25, 0.6706], ["S", "4f", 0.4574, -0.0053, 0.7055]], "relaxed_in": "r²SCAN+rVV10", "starting_structure": "a calculated one from the Alexandria database"}, "ground_state": {"method": "r²SCAN+rVV10", "program": "our DFT code", "energy_above_hull_meV_per_atom": 1, "magnetic_order": "none"}, "run_times": {"this_property": ["Our DFT code, r²SCAN+rVV10 single point with Bader charges (14 atoms, 96 k-points): 33 s on 16 vCPUs (Intel Xeon)."]}}